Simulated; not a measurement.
{"molecule": "W(CO)5(PH3)", "what": "How pentacarbonyl(phosphine)tungsten ionises, takes up an electron and breaks into ions, in the gas", "formula": "C5H3O5PW", "ligands": {"CO": "carbonyl", "PH3": "phosphine"}, "about": "Each species is calculated as one molecule in vacuum, in its lowest form found. Molecules are chosen to fill series, and some have never been made.", "series": ["The ions of M(CO)5(PH3), in the gas", "The ions of W(CO)5L (L neutral), in the gas", "The ions of W(CO)ₙ(PH3), in the gas", "Ions by the loss of CO from M(CO)5(PH3), in the gas", "Ions by the loss of CO from W(CO)5L (L neutral), in the gas", "Ions by the loss of CO from W(CO)ₙ(PH3), in the gas", "Ions by the loss of PH3 from M(CO)5(PH3), in the gas", "Ions by the loss of L from W(CO)5L (L neutral), in the gas", "Ions by the loss of PH3 from W(CO)ₙ(PH3), in the gas"], "method": {"program": "PySCF 2.15.1, with density fitting. Our own code converges most of its orbitals, by direct minimisation, moves the atoms, and does some of its sums in a faster order.", "structures": "Relaxed in ωB97X-D3(BJ) and def2-TZVP (def2-SVP on C and H past 12 atoms), with core potentials beyond Kr, and with diffuse s and p functions for an anion. Differences of its forces gave the harmonic vibrations. Hirshfeld's charges and spins rest on spherical, spin-restricted Hartree–Fock atoms in their ground configurations, with fractional fillings.", "search": "A neutral's shapes, conformers and spins were searched with the learned potential OrbMol-v2, and then with DFT. Each ion was relaxed in its likely spins, first in def2-SVP, from the neutral's structure, from forms that the potential proposed and, with up to 8 atoms, from stretched and bent ones. It's the lowest form that any start reached, even if its bonds changed. Other isomers weren't searched for, and may lie lower. A second search for W(CO)5(PH3)⁻ started with a neutral ligand pulled off.", "energies": "Differences of single points on those structures, with all electrons and scalar relativity (X2C), in x2c-TZVPPall with diffuse s, p and d functions (on H, x2c-TZVPall with a diffuse s). Each electronic state is the lowest found in ωB97X-D3(BJ), and the other methods start from it. Open shells are unrestricted, and so is a singlet where that was found to lower it. The main method is ωB97M-V, whose VV10 term is added after convergence, and B2GP-PLYP is a double hybrid. Each species has the spin that is lowest in ωB97M-V, unless all three other functionals put another lower. PBE0, and r²SCAN more so, tend to spread a hole or an extra electron too widely, which makes such ions too stable. An anion counts only if it holds its electron, in ωB97M-V and at its own structure, since the energy of one that doesn't depends on the basis.", "shared_terms": "Every method's value includes the same spin–orbit shift, from two-component X2C with Boettger's screening, in a split-valence basis, with 30% exact and 70% non-collinear Slater exchange, whose spin part is scaled where a transition metal's spin would otherwise change. In tests that scaling itself lowered a state by up to 0.14 eV (2% of an ionisation energy), and which states had it isn't recorded. The shift can also miss much of a degenerate level's lowering, which matters most in small radicals of heavy metals. Adiabatic values and thresholds are for 0 K, with the same unscaled zero-point energies. Vertical ones have none. An affinity is positive where the anion lies below the neutral.", "neutrals_whose_search_was_refined_in_PBE0-D3(BJ)_in_dft": ["W(CO)5(PH3)", "W(CO)4(PH3)", "CO", "W(CO)5", "PH3"]}, "checks_against_measurements": ["On 24 measured vertical ionisation energies of transition metals' compounds (d⁰ and d¹⁰ halides and oxides, metallocenes and two carbonyls), ωB97M-V is off by a mean of 0.22 eV (2.3%), which passes the limit of 5% that was set beforehand, as do its trends. It had no case like this one, so this counts as unchecked.", "On 23 measured adiabatic ionisation energies of transition metals' compounds (small oxides, carbonyls, Cp compounds and three monofluorides), ωB97M-V is off by a mean of 0.22 eV (2.9%), which passes the limit of 5% that was set beforehand, as do its trends. It had no case like this one, so this counts as unchecked.", "On 36 measured adiabatic electron affinities of transition metals' compounds (mostly oxides and carbonyls, with only two halides), ωB97M-V is off by a mean of 0.20 eV (9.8%), which passes the limit of 12% that was set beforehand, as do its trends. It had no case like this one, so this counts as unchecked.", "On 14 measured vertical detachment energies (two thirds of them of metal halides' closed-shell anions), ωB97M-V is off by a mean of 0.13 eV (2.7%), but that is too few to judge. It gave no value for 1 more. Its mean signed error is -2.0%, and its largest is 0.22 eV. Its differences between related molecules are 17% off, and 5 of the 5 that are clearly not zero have the right sign. The other methods' mean errors are PBE0-D3(BJ) 11.1% on 14, r²SCAN-D4 15.0% on 14, B2GP-PLYP-D3(BJ) 5.4% on 14, CCSD(T) 1.2% on 14.", "On 16 measured thresholds of dissociative ionisation (of halomethanes, three hydrides and three carbonyls), ωB97M-V is off by a mean of 0.25 eV (2.1%), which passes the limit of 3% that was set beforehand, as do its trends. It had no case like this one, so this counts as unchecked.", "Vertical affinities and the other thresholds have no check of their own."], "check_of_the_search": "120 of these molecules, of up to 25 atoms, were drawn at random and calculated again from other starts, with twice the search. Of 63 main-group ones, 59 kept their ionisation energies and adiabatic affinity within 0.05 eV (about 0.5% of an ionisation energy), and in 1 a value changed by over 0.2 eV or only one search found the ion. Of 57 with a transition metal, 54 kept their ionisation energies and adiabatic affinity within 0.05 eV (about 0.5% of an ionisation energy), and in none a value changed by over 0.2 eV or only one search found the ion.", "check_in_a_second_code": "Psi4 1.11 repeated ωB97M-V's single points for 56 small molecules drawn at random, from its own first guess and with no search for the electronic state. Of 99 adiabatic ionisation energies and affinities, 88 agree within 0.02 eV (about 0.2% of an ionisation energy, or 1% of an affinity), and 9 differ by over 0.1 eV. In 8 of those Psi4's total energies are the higher, as they would be if it stopped in a higher state. The median difference is 0.3 meV. ", "doubts": ["Some of these results are doubtful; see the notes after them."], "ionisation": {"vertical_ionisation_energy": {"eV": {"ωB97M-V": 7.73, "PBE0-D3(BJ)": 8.04, "r²SCAN-D4": 8.12, "B2GP-PLYP-D3(BJ)": 8.08}, "agreement": "They agree on its sign, and span 0.39 eV (5% of ωB97M-V's).", "of_which_eV": {"spin–orbit": -0.1}}, "adiabatic_ionisation_energy": {"eV": {"ωB97M-V": 7.53, "PBE0-D3(BJ)": 7.92, "r²SCAN-D4": 8.07, "B2GP-PLYP-D3(BJ)": 7.97}, "agreement": "They agree on its sign, and span 0.54 eV (7% of ωB97M-V's).", "of_which_eV": {"zero-point": -0.03, "spin–orbit": -0.03}}, "the_ion's_relaxation_from_the_neutral's_structure_in_ωB97M-V_eV": -0.25, "the_orbital_that_is_emptied_in_ωB97M-V": {"percent_on": {"W 5d": 64, "O 2p": 18, "C 2p": 12}, "rms_radius_Å": 2.0, "without_that_electron_it_is_a": "doublet"}}, "attachment": {"vertical_electron_affinity": {"eV": {"ωB97M-V": 0.1, "PBE0-D3(BJ)": 0.44, "r²SCAN-D4": 0.52, "B2GP-PLYP-D3(BJ)": 0.21}, "agreement": "They agree on its sign, and span 0.42 eV (420% of ωB97M-V's).", "of_which_eV": {"spin–orbit": 0.0}}, "adiabatic_electron_affinity": {"the_ion_is": "loosely held pieces", "eV": {"ωB97M-V": 0.54, "PBE0-D3(BJ)": 0.69, "r²SCAN-D4": 0.89, "B2GP-PLYP-D3(BJ)": 0.43}, "agreement": "They agree on its sign, and span 0.46 eV (85% of ωB97M-V's).", "of_which_eV": {"zero-point": 0.13, "spin–orbit": 0.01}}, "anion's_vertical_detachment_energy": {"the_ion_is": "loosely held pieces", "eV": {"ωB97M-V": 2.13, "PBE0-D3(BJ)": 2.3, "r²SCAN-D4": 2.31, "B2GP-PLYP-D3(BJ)": 2.11}, "agreement": "They agree on its sign, and span 0.20 eV (9% of ωB97M-V's).", "of_which_eV": {"spin–orbit": 0.0}}, "the_ion's_relaxation_from_the_neutral's_structure_in_ωB97M-V_eV": -0.3, "the_extra_electron's_orbital_in_the_relaxed_anion_in_ωB97M-V": {"percent_on": {"C 2p": 44, "O 2p": 19, "W 5d": 18, "P 3p": 6, "beyond the free atoms' filled and partly filled shells": 7}, "rms_radius_Å": 2.4, "without_that_electron_it_is_a": "singlet"}, "notes": ["W(CO)5(PH3)⁻ has 1 stretched or broken W–P bond (3.95 Å). Without the long bond, its pieces are C5O5W (Hirshfeld charge -0.96) and PH3 (Hirshfeld charge -0.04).", "A spectrum is unlikely to show the adiabatic value, since that form is so unlike the neutral, and a barrier may lie between them."]}, "breaking": {"a_threshold_is": "The least energy that an electron has to bring, for two parts at rest in their lowest forms. An ion can appear later than that, since no barrier or rate of breaking is calculated, and attachment happens only at the molecule's resonances, which aren't calculated either. A negative threshold means that the step gives out energy. To break a bond into neutrals or an ion pair, an electron usually has to excite the molecule first, which can take several eV more than the energy given. Only the breaks that are listed were calculated, and another, such as one within a ligand or the loss of H2 or HX, may need less.", "breaks": [{"parts": [{"species": "W(CO)4(PH3)", "name": "tetracarbonyl(phosphine)tungsten", "spins": {"W(CO)4(PH3)": "singlet", "W(CO)4(PH3)⁺": "doublet", "W(CO)4(PH3)⁻": "doublet"}, "in_ωB97M-V_eV": {"adiabatic ionisation energy": 7.36, "adiabatic electron affinity": 1.69}}, {"species": "CO", "name": "carbon monoxide", "spins": {"CO": "singlet", "CO⁺": "doublet"}, "in_ωB97M-V_eV": {"adiabatic ionisation energy": 14.21}, "notes": ["No form of CO⁻ was found that holds its electron and lies less than 1 eV above CO, in ωB97X-D3(BJ) and without zero-point energy."]}], "thresholds": [{"bond dissociation energy at 0 K": "W(CO)5(PH3) → W(CO)4(PH3) + CO", "eV": {"ωB97M-V": 1.91, "PBE0-D3(BJ)": 2.09, "r²SCAN-D4": 2.1, "B2GP-PLYP-D3(BJ)": 2.07}, "agreement": "They agree on its sign, and span 0.19 eV (10% of ωB97M-V's).", "of_which_eV": {"zero-point": -0.09, "spin–orbit": -0.02}}, {"dissociative ionisation": "e⁻ + W(CO)5(PH3) → W(CO)4(PH3)⁺ + CO + 2 e⁻", "eV": {"ωB97M-V": 9.26, "PBE0-D3(BJ)": 9.81, "r²SCAN-D4": 9.97, "B2GP-PLYP-D3(BJ)": 9.88}, "agreement": "They agree on its sign, and span 0.71 eV (8% of ωB97M-V's).", "of_which_eV": {"zero-point": -0.11, "spin–orbit": -0.04}, "dissociation_energy_of_W(CO)5(PH3)⁺_into_these_in_ωB97M-V_eV": 1.74}, {"dissociative ionisation": "e⁻ + W(CO)5(PH3) → W(CO)4(PH3) + CO⁺ + 2 e⁻", "eV": {"ωB97M-V": 16.12, "PBE0-D3(BJ)": 16.06, "r²SCAN-D4": 15.94, "B2GP-PLYP-D3(BJ)": 16.1}, "agreement": "They agree on its sign, and span 0.18 eV (1% of ωB97M-V's).", "of_which_eV": {"zero-point": -0.08, "spin–orbit": -0.02}, "dissociation_energy_of_W(CO)5(PH3)⁺_into_these_in_ωB97M-V_eV": 8.59}, {"dissociative attachment": "e⁻ + W(CO)5(PH3) → W(CO)4(PH3)⁻ + CO", "eV": {"ωB97M-V": 0.22, "PBE0-D3(BJ)": 0.26, "r²SCAN-D4": 0.15, "B2GP-PLYP-D3(BJ)": 0.35}, "agreement": "They agree on its sign, and span 0.20 eV (91% of ωB97M-V's).", "of_which_eV": {"zero-point": -0.13, "spin–orbit": 0.0}, "dissociation_energy_of_W(CO)5(PH3)⁻_into_these_in_ωB97M-V_eV": 0.76}, {"ion pair": "e⁻ + W(CO)5(PH3) → W(CO)4(PH3)⁻ + CO⁺ + e⁻", "eV": {"ωB97M-V": 14.43, "PBE0-D3(BJ)": 14.23, "r²SCAN-D4": 13.99, "B2GP-PLYP-D3(BJ)": 14.37}, "agreement": "They agree on its sign, and span 0.44 eV (3% of ωB97M-V's).", "of_which_eV": {"zero-point": -0.12, "spin–orbit": 0.0}}]}, {"parts": [{"species": "W(CO)5", "name": "pentacarbonyltungsten", "spins": {"W(CO)5": "singlet", "W(CO)5⁺": "doublet", "W(CO)5⁻": "doublet"}, "in_ωB97M-V_eV": {"adiabatic ionisation energy": 7.9, "adiabatic electron affinity": 2.07}}, {"species": "PH3", "name": "phosphine", "spins": {"PH3": "singlet", "PH3⁺": "doublet"}, "in_ωB97M-V_eV": {"adiabatic ionisation energy": 9.85}, "notes": ["No form of PH3⁻ was found that holds its electron and lies less than 1 eV above PH3, in ωB97X-D3(BJ) and without zero-point energy."]}], "thresholds": [{"bond dissociation energy at 0 K": "W(CO)5(PH3) → W(CO)5 + PH3", "eV": {"ωB97M-V": 1.64, "PBE0-D3(BJ)": 1.74, "r²SCAN-D4": 1.65, "B2GP-PLYP-D3(BJ)": 1.87}, "agreement": "They agree on its sign, and span 0.23 eV (14% of ωB97M-V's).", "of_which_eV": {"zero-point": -0.1, "spin–orbit": -0.02}}, {"dissociative ionisation": "e⁻ + W(CO)5(PH3) → W(CO)5⁺ + PH3 + 2 e⁻", "eV": {"ωB97M-V": 9.54, "PBE0-D3(BJ)": 10.09, "r²SCAN-D4": 10.18, "B2GP-PLYP-D3(BJ)": 10.27}, "agreement": "They agree on its sign, and span 0.73 eV (8% of ωB97M-V's).", "of_which_eV": {"zero-point": -0.13, "spin–orbit": -0.06}, "dissociation_energy_of_W(CO)5(PH3)⁺_into_these_in_ωB97M-V_eV": 2.02}, {"dissociative ionisation": "e⁻ + W(CO)5(PH3) → W(CO)5 + PH3⁺ + 2 e⁻", "eV": {"ωB97M-V": 11.49, "PBE0-D3(BJ)": 11.46, "r²SCAN-D4": 11.33, "B2GP-PLYP-D3(BJ)": 11.56}, "agreement": "They agree on its sign, and span 0.23 eV (2% of ωB97M-V's).", "of_which_eV": {"zero-point": -0.11, "spin–orbit": -0.02}, "dissociation_energy_of_W(CO)5(PH3)⁺_into_these_in_ωB97M-V_eV": 3.96}, {"dissociative attachment": "e⁻ + W(CO)5(PH3) → W(CO)5⁻ + PH3", "eV": {"ωB97M-V": -0.43, "PBE0-D3(BJ)": -0.52, "r²SCAN-D4": -0.74, "B2GP-PLYP-D3(BJ)": -0.28}, "agreement": "They agree on its sign, and span 0.46 eV (107% of ωB97M-V's).", "of_which_eV": {"zero-point": -0.14, "spin–orbit": -0.01}, "dissociation_energy_of_W(CO)5(PH3)⁻_into_these_in_ωB97M-V_eV": 0.11}, {"ion pair": "e⁻ + W(CO)5(PH3) → W(CO)5⁻ + PH3⁺ + e⁻", "eV": {"ωB97M-V": 9.42, "PBE0-D3(BJ)": 9.2, "r²SCAN-D4": 8.94, "B2GP-PLYP-D3(BJ)": 9.4}, "agreement": "They agree on its sign, and span 0.48 eV (5% of ωB97M-V's).", "of_which_eV": {"zero-point": -0.15, "spin–orbit": -0.01}}]}], "notes": ["In ωB97M-V the lowest dissociative ionisation here is e⁻ + W(CO)5(PH3) → W(CO)4(PH3)⁺ + CO + 2 e⁻, at 9.26 eV. It's the lowest in the other methods too.", "In ωB97M-V the lowest dissociative attachment here is e⁻ + W(CO)5(PH3) → W(CO)5⁻ + PH3, at -0.43 eV. It's the lowest in the other methods too."]}, "structures": [{"species": "W(CO)5(PH3)", "spin": "singlet", "in_ωB97X-D3(BJ)": {"parts": [{"part": "W", "count": 1, "Hirshfeld_charge_e": -0.04}, {"part": "CO", "count": 4, "distances_Å": {"W–C": 2.057}, "Hirshfeld_charge_e": -0.03}, {"part": "CO", "count": 1, "distances_Å": {"W–C": 2.028}, "Hirshfeld_charge_e": -0.05}, {"part": "PH3", "count": 1, "distances_Å": {"W–P": 2.46}, "Hirshfeld_charge_e": 0.2}], "angles_degrees": {"C–W–C": [90, 91, 179], "C–W–P": [89, 90, 180]}, "zero_point_energy_eV": 1.898, "atoms_Å": "W 0.000 0.000 0.000; C -0.583 0.585 1.884; O -0.910 0.910 2.931; C 0.549 -0.590 -1.894; O 0.839 -0.921 -2.950; C 0.456 -1.870 0.727; O 0.695 -2.914 1.132; C 1.893 0.626 0.369; O 2.964 0.979 0.578; C -0.500 1.861 -0.723; O -0.791 2.892 -1.123; P -2.297 -0.758 -0.443; H -2.644 -1.249 -1.721; H -3.370 0.147 -0.294; H -2.841 -1.817 0.316"}}, {"species": "W(CO)5(PH3)⁺", "spin": "doublet", "⟨S²⟩_in_ωB97M-V": 0.75, "starts_relaxed": {"by the learned potential": 24, "by DFT": 2}, "in_ωB97X-D3(BJ)": {"parts": [{"part": "W", "count": 1, "Hirshfeld_charge_e": 0.1, "Hirshfeld_spin": 0.64}, {"part": "CO", "count": 4, "distances_Å": {"W–C": 2.096}, "Hirshfeld_charge_e": 0.1, "Hirshfeld_spin": 0.05}, {"part": "CO", "count": 1, "distances_Å": {"W–C": 2.097}, "Hirshfeld_charge_e": 0.13, "Hirshfeld_spin": 0.11}, {"part": "PH3", "count": 1, "distances_Å": {"W–P": 2.514}, "Hirshfeld_charge_e": 0.36, "Hirshfeld_spin": 0.05}], "angles_degrees": {"C–W–C": [84, 89, 93, 96, 179], "C–W–P": [89, 90, 178]}, "zero_point_energy_eV": 1.872, "atoms_Å": "W 0.000 0.000 0.000; C -0.616 0.655 1.893; O -0.958 1.023 2.907; C 0.570 -0.676 -1.903; O 0.866 -1.063 -2.924; C 0.737 -1.850 0.654; O 1.135 -2.855 0.991; C 1.889 0.831 0.376; O 2.907 1.277 0.582; C -0.783 1.831 -0.661; O -1.225 2.816 -1.002; P -2.261 -1.033 -0.375; H -2.430 -1.913 -1.459; H -3.373 -0.189 -0.547; H -2.714 -1.842 0.684"}}, {"species": "W(CO)5(PH3)⁻", "spin": "doublet", "⟨S²⟩_in_ωB97M-V": 0.77, "spins_relaxed": ["doublet", "quartet"], "starts_relaxed": {"by the learned potential": 20, "by DFT": 7}, "in_ωB97X-D3(BJ)": {"parts": [{"part": "W", "count": 1, "Hirshfeld_charge_e": -0.04, "Hirshfeld_spin": 0.27}, {"part": "CO", "count": 4, "distances_Å": {"W–C": 2.038}, "Hirshfeld_charge_e": -0.18, "Hirshfeld_spin": 0.17}, {"part": "CO", "count": 1, "distances_Å": {"W–C": 1.951}, "Hirshfeld_charge_e": -0.22, "Hirshfeld_spin": -0.07}, {"part": "PH3", "count": 1, "distances_Å": {"W–P": 3.948}, "Hirshfeld_charge_e": -0.04, "Hirshfeld_spin": 0.13}], "angles_degrees": {"C–W–C": [89, 90, 95, 96, 169, 170], "C–W–P": [80, 89, 90, 173]}, "zero_point_energy_eV": 1.765, "atoms_Å": "W 0.000 0.000 0.000; C -0.863 0.496 1.778; O -1.376 0.769 2.783; C 0.530 -0.600 -1.875; O 0.816 -0.946 -2.945; C 0.179 -1.923 0.650; O 0.256 -3.022 1.013; C 1.802 0.542 0.515; O 2.880 0.866 0.821; C -0.536 1.820 -0.747; O -0.861 2.848 -1.174; P -3.675 -1.299 -0.629; H -3.807 -0.736 0.666; H -2.431 -0.638 -0.890; H -3.052 -2.483 -0.158"}}], "notes_on_the_results": {"doubts": ["ωB97M-V lies 0.54 eV outside the other functionals' range for e⁻ + W(CO)5(PH3) → W(CO)4(PH3)⁺ + CO + 2 e⁻ (and over 0.3 eV for the vertical ionisation energy, the adiabatic ionisation energy and 1 more threshold), so the main value is unsure. In smaller compounds of transition metals where it did so, CCSD(T) usually lay towards the others.", "In B2GP-PLYP-D3(BJ) the first search's form of W(CO)5(PH3)⁻ is lower than the one given, by up to 0.11 eV."]}, "run_times": ["ωB97X-D3(BJ) relaxations of a neutral species, with its vibrations, and its single points in four functionals and with spin–orbit coupling, and its ions at that structure, its Hartree–Fock orbitals and its dipole in small fields, in PySCF, 3 runs (11 to 15 atoms): 1,191 to 2,077 s each on 16 vCPUs (AMD EPYC, Intel Xeon).", "search over the ions' shapes, conformers and spins, with the learned potential OrbMol-v2, 4 runs (4 to 15 atoms): 14 to 76 s each on 4 vCPUs (AMD EPYC, Intel Xeon).", "ωB97X-D3(BJ) relaxations of a cation, with its vibrations, and its single points in four functionals and with spin–orbit coupling, in PySCF, 3 runs (11 to 15 atoms): 1,705 to 1,850 s each on 16 vCPUs (AMD EPYC).", "ωB97X-D3(BJ) relaxations of an anion, with its vibrations, and its single points in four functionals and with spin–orbit coupling, in PySCF, 3 runs (11 to 15 atoms): 1,757 to 2,136 s each on 16 vCPUs (AMD EPYC).", "ωB97X-D3(BJ) relaxations of an anion, with its vibrations, and its single points in four functionals and with spin–orbit coupling, in PySCF (15 atoms): 1,393 s on 32 vCPUs (AMD EPYC).", "ωB97X-D3(BJ) relaxations of a neutral species, with its vibrations, and its single points in four functionals and with spin–orbit coupling, and its ions at that structure, its Hartree–Fock orbitals and its dipole in small fields, in PySCF, 2 runs (2 to 4 atoms): 21 to 26 s each on 4 vCPUs (AMD EPYC).", "ωB97X-D3(BJ) relaxations of a cation, with its vibrations, and its single points in four functionals and with spin–orbit coupling, in PySCF, 2 runs (2 to 4 atoms): 25 to 26 s each on 4 vCPUs (AMD EPYC).", "ωB97X-D3(BJ) relaxations of an anion, in PySCF, 2 runs (2 to 4 atoms): 14 to 18 s each on 4 vCPUs (AMD EPYC)."]}